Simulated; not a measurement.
{"formula": "CaY5Se6", "space_group": "C2/m", "property": "optical response and colour of a metal", "method": {"name": "r²SCAN", "program": "dft", "known_error": "In our tests on 21 metals, its reflectance near 633 nm missed the measured one by 4 percentage points in the median, but by 19 to 28 in copper, TiN and AuAl₂, and in an earlier test by 38 in VN."}, "notes": ["The spectrum is that of independent particles, without local fields or spin–orbit coupling. The free electrons' damping isn't calculated, but taken as 0.1 eV. The transitions between bands are smeared by 0.1 eV, and their lifetimes, which would smooth peaks and dips, are left out.", "A reflectance is a flat surface's at normal incidence, and the colour is that of its mirror reflection in daylight. They and ε are means over polarisations. The film is free-standing and has that mean ε, and the sunlight is AM1.5G. The sphere is far smaller than the wavelength, and a value for a range is a mean over photon energy. The dip is the lowest clear local minimum from 390 to 750 nm, and its place is only rough.", "The lowest plasmon is taken as the first energy at which ε₁ rises through zero with an ε₂ under 2, or under 5 if that zero is sharp. The strongest peak of energy loss can lie far higher."], "values": {"unscreened_plasma_energy_of_free_electrons_eV": 4.49, "least_unscreened_plasma_energy_over_polarisations_eV": 4.07, "polarisation_of_plasmon_and_onset": "in the direction in which the crystal conducts best", "lowest_plasmon_eV": 2.48, "interband_onset_eV": null, "width_of_clear_window_above_plasmon_eV": 0.0, "reflectance_percent": {"450 nm": 8, "550 nm": 46, "633 nm": 73, "650 nm": 76}, "permittivity_at_633_nm": {"ε1": -3.9, "ε2": 1.6}, "dip_in_reflectance": {"wavelength_nm": 420, "reflectance_percent": 6}, "interband_ε2": {"0.5 eV": 57, "0.75 eV": 11, "1 eV": 4.3, "1.25 eV": 2.5, "1.5 eV": 1.9, "2 eV": 1.3, "3 eV": 1.1, "5 eV": 6.5}, "plasmonic_quality_−ε1/ε2_at_633_nm": 2.4, "colour_CIELAB": {"L*": 74, "a*": 13, "b*": 64, "C*": 65}, "sunlight_absorbed_by_an_opaque_piece_percent": 34, "daylight_through_a_10_nm_film_percent": 83, "width_of_hyperbolic_range_eV": 0.0, "absorption_of_a_small_sphere_in_water_um2_per_um3": {"400 to 700 nm": 47, "700 to 1350 nm": 7.0}, "mean_interband_ε2_from_800_to_2500_nm": 9.4}, "structure": {"cell": {"a": 7.053, "b": 12.279, "c": 7.084, "beta": 109.46}, "sites": [["Ca", "2a", 0, 0, 0], ["Y", "2d", 0, 0.5, 0.5], ["Y", "4g", 0, 0.3325, 0], ["Y", "4h", 0, 0.1656, 0.5], ["Se", "4i", 0.2507, 0, 0.752], ["Se", "8j", 0.2495, 0.3335, 0.7485]], "relaxed_in": "r²SCAN", "starting_structure": "a calculated one from the Alexandria database"}, "ground_state": {"method": "r²SCAN", "program": "dft", "energy_above_hull_meV_per_atom": 10, "magnetic_order": "none"}, "notes_on_the_results": {"notes": ["The free electrons' plasma energy is 4.49 eV (4.9 at 49° from a, 4.4 along b and 4.1 at 30° from c). The plasmon is given for light polarised in the direction in which the crystal conducts best. With the transitions between bands, the lowest plasmon lies at 2.48 eV, where that polarisation's ε₁ rises through zero and ε₂, with the free electrons' part, is 1.5.", "For light polarised in the direction in which the crystal conducts best, the ε₂ of the transitions between bands is already over 1 at 0.3 eV, the lowest energy that is looked at, so no onset is given. But it falls under 1 higher up. Counting only energies below 5 eV, it stays there longest from 3.04 eV, and that stretch ends at 3.61 eV. It is over 1 at the plasmon, so no clear window, in which it would stay under 1, opens there.", "At 633 nm, depending on the polarisation, the reflectance runs from 71 to 75%, a contrast of 4 points.", "Between 0.5 and 5 eV, a small sphere of it in water absorbs with its most prominent peak at 2.01 eV, where its cross-section for each volume is 135 μm² per μm³ and ε is −3.6 + 1.5i for the polarisation that absorbs most. The sphere's plasmon needs ε₁ near −3.5 and a small ε₂.", "From 7.54 eV to 7.67 eV, ε₁ is negative for one polarisation and positive for another. But to count as hyperbolic it has to be larger in size than ε₂ in both, and no such range is 0.05 eV wide. Within that stretch it comes nearest at 7.59 eV, where ε is −0.14 + 7.1i along b and 0.11 + 6.8i at 40° from a."]}, "run_times": {"this_property": ["r²SCAN single point with independent-particle optics (12 atoms, 6×6×6 k-mesh, 195 bands, k·p interpolation between the k-points): 72 s on 16 vCPUs (AMD EPYC)."]}}